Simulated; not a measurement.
{"formula": "FeAl2", "space_group": "Fddd", "property": "band gap and magnetic moments under pressure", "method": {"name": "r²SCAN, from cells of slightly less and more volume with the shape and atoms relaxed, at 0 K", "program": "dft", "known_error": "In our tests of r²SCAN on nine mostly stiff crystals without moments, the gap's dE/d ln V was on average 1.0 eV from the measured one and its dE/dP 7 meV per GPa, though a soft crystal's error per GPa can be many times that, and those tests say nothing of a magnet's slopes."}, "notes": ["The remaining notes are on the crystal's structure and ground state.", "r²SCAN puts the magnetic metals Cr, Fe and Co too low in energy beside many of their compounds, so one that has been made can seem unstable, most of all where that element is among its competing phases.", "In an intermetallic compound, boride, carbide or silicide of a transition metal, the gap in r²SCAN can be too wide as well as too narrow.", "r²SCAN can choose the wrong magnetic order, or give one to a crystal that really has none."], "caution": "Some of these results are doubtful; see the notes after them.", "values": {"gap_slope_with_pressure_meV_per_GPa": null, "gap_slope_with_log_volume_eV": null, "least_direct_gap_slope_with_log_volume_eV": -2.74, "log_moment_slope_with_log_volume": 2.68, "hydrostatic_bulk_modulus_GPa": 119}, "structure": {"origin_choice": 2, "cell": {"a": 4.653, "b": 7.807, "c": 8.612}, "sites": [["Fe", "8a", 0.125, 0.125, 0.125], ["Al", "16f", 0.125, 0.4511, 0.125]], "relaxed_in": "r²SCAN", "starting_structure": "a calculated one from the Alexandria database"}, "ground_state": {"method": "r²SCAN", "program": "dft", "energy_above_hull_meV_per_atom": 31, "band_gap_eV": 0.41, "magnetic_order": "antiferromagnetic"}, "notes_on_the_results": {"notes": ["With 2% less and more volume (steps of 0.02 in ln V), and the shape and atoms relaxed, in the same magnetic order, the pressure changes by +2.48 and −2.26 GPa, which is a bulk modulus of 119 GPa. Each 1% of volume changes a by 0.33%, b by 0.39% and c by 0.29%.", "The r²SCAN gap changes by +11 meV when squeezed and by −43 meV when stretched. Those make no single slope, as the top of the valence bands moves to another k-point when squeezed. The squeezed side alone gives a dE/d ln V of −0.54 eV and the stretched side −2.17, and neither counts as a result.", "The least direct gap changes by +56 meV when squeezed and by −53 meV when stretched, so its dE/d ln V is −2.74 eV and its dE/dP is 23.1 meV per GPa.", "The integral of the spin density's size, which is 0.68 μB per atom, changes by −5.43% when squeezed and by +5.27% when stretched, so d ln m/d ln V is 2.68.", "The remaining notes are on the crystal's structure and ground state.", "The crystal lies 31 meV per atom above another structure of this formula, one built by analogy with a form of RuAl₂, in space group I4/mmm."]}, "run_times": {"this_property": ["r²SCAN relaxation in a fixed cell, 6 runs (6 atoms, 8×8×8 k-mesh, spin-polarised): from 7 s (1 step) to 13 s (3 steps) on 16 vCPUs (AMD EPYC), summing to 60 s.", "r²SCAN single point with band energies, 3 runs (6 atoms, 8×8×8 k-mesh, spin-polarised): from 20 s to 30 s (both of those: bands at 62 k-points) on 4 vCPUs, summing to 70 s.", "Together these used 21 vCPU-minutes."]}}